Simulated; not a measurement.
{"material": "amorphous SiO₂/largely crystalline HfO₂ with an oxide layer of 75% Tb and 25% Ca", "family": "dipole layers between amorphous silica and largely crystalline hafnia", "design": {"dopant": "Tb", "codopant": "Ca", "share": 25}, "added_cations_1e14_per_cm2": {"Ca": 1.81, "Tb": 5.44}, "method": "Learned potentials made this structure. NEP89 quenched the two films, and PET-MAD relaxed them, and then, with every mass set to 25 u, melted the middle of the stack at 5000 K, held it at 3200 K for 4.5 ps, cooled it to 1400 K in 9 ps and then to 100 K, and relaxed it. r²SCAN in our DFT code at 500 eV (PAW, Γ point, dipole correction) then relaxed it for up to 12 steps, towards 0.12 eV/Å. Atoms tagged 0 stayed where the potentials put them, and those tagged 2 moved as one body. The undoped stacks' and crystalline oxides' values were calculated beforehand in our DFT code, with the same PAW files. A threshold shift is the vacuum step of a blank, which is the same stack with a layer of HfO₂, less this stack's. The learned potential is poor for open 4f shells, so it melted Y in place of Tb, and only the DFT relaxation tells the two apart. There Tb is trivalent, with its 4f electrons held in the core, so their levels are left out of the gap.", "check_against_measurements": "This method missed its check: for six elements, differences between mean shifts were 0.32 V off, where 0.25 was allowed and predicting no change gives 0.44. That supports a large change's direction, and not its size. The other quantities are unchecked. No measured shift was compared for Ca. No measured shift was compared for Tb.", "limits": "There is no silicon channel, gate metal or fixed charge, and the layer was put at the interface by hand. The potentials have no explicit long-range electrostatics. PET-MAD's energies favour large dipoles more than r²SCAN's do, so it probably exaggerates differences between layers. The slab's free faces can set its gap. The melt's height is fixed by an assumed volume for each oxide, which the added thickness mostly repeats.", "note": "This is one small glass. Its step scatters from glass to glass by 0.6 to 1.2 V, depending on the layer, so only the mean of many is a prediction. A state's shares are as our DFT code divides it among the atoms, and another division would give other shares.", "caution": "Some of these results are doubtful; see the notes after them.", "zero_of_the_shifts": "The blank only adds HfO₂ to HfO₂, which should shift nothing, yet its vacuum step lies 0.26 ± 0.05 V from that of the stack with no layer, for an unknown cause. So the zero of these shifts is unsure by about that much, and those from the blank were mostly more negative than the measured ones.", "threshold_shift_of_all_cells_V": {"mean": -0.544, "standard_error": 0.074, "cells": 127, "mean_from_the_stack_with_no_layer": -0.282}, "r2SCAN": {"vacuum_step_hafnia_less_silica_eV": -0.623, "slab_gap_eV": 4.074, "highest_filled_state_shares": {"O": 0.95, "Si": 0.0, "Hf": 0.02, "Tb": 0.02, "Ca": 0.01}, "lowest_empty_state_shares": {"O": 0.57, "Si": 0.06, "Hf": 0.26, "Tb": 0.09, "Ca": 0.02}, "threshold_shift_V": -0.345, "largest_force_left_eV_per_angstrom": 0.115, "dopants": {"Ca": {"effective_coordination_number": 5.07, "oxygen_bond_angstrom": 2.313, "share_of_its_oxygens_on_Si": 0.27, "share_of_its_oxygens_on_Hf": 1.0}, "Tb": {"effective_coordination_number": 5.22, "oxygen_bond_angstrom": 2.268, "share_of_its_oxygens_on_Si": 0.52, "share_of_its_oxygens_on_Hf": 0.69}}, "Si_O_Si_bridges": 40, "oxygens_on_one_Si": 16, "O_O_bonds": 0}, "structure_from_the_learned_potentials": {"cell_angstrom": [10.5, 10.5, 29.0], "elements": "O O O Si O O Si O O Si Si Si O O Si Si O Si O Si O Si Si Si O O Si O Si O O O Si Si O O Si O O Si O O Si O O O O O O O O O O Si O Si Si O O Si O O O O O O O O Si O O O O Hf Hf O O O O O O O O Hf Hf O O Hf O O O Hf O O O O Hf Hf O O O O Hf O Hf O O O Hf O Hf Hf O O O O O Hf Hf Hf O O O Hf Hf O O Hf O Hf O O O Hf O Hf O O O O Hf O Hf O O Tb O Tb O Ca Ca O O O Tb Tb Tb O O O Tb O O", "tags": "0110111100111100010000100000110111010111101111010000110011100111100010102121122122212112121111111122221112222122121112211221221112222211211222111111111111111111111", "positions_angstrom": [[9.99, 1.163, 5.381], [7.45, 1.358, 10.874], [0.997, 0.704, 12.874], [6.334, 0.602, 7.171], [10.177, 8.232, 9.336], [5.732, 9.04, 13.601], [6.752, 8.775, 14.858], [1.061, 7.726, 11.343], [8.33, 4.993, 7.874], [7.31, 4.896, 9.138], [10.371, 1.779, 9.33], [4.971, 8.516, 10.041], [7.856, 9.129, 10.461], [1.218, 1.543, 10.207], [10.016, 8.405, 7.762], [2.273, 7.023, 6.991], [2.165, 5.665, 6.093], [7.598, 7.546, 10.613], [5.89, 4.426, 8.458], [10.462, 2.546, 6.171], [2.137, 4.033, 8.163], [7.879, 7.685, 5.948], [1.863, 4.624, 12.32], [8.198, 4.75, 6.257], [9.816, 9.944, 7.261], [5.176, 10.099, 6.619], [4.969, 8.501, 6.841], [7.59, 0.715, 6.153], [8.232, 2.803, 11.082], [7.314, 6.48, 9.453], [8.616, 7.689, 7.386], [3.175, 9.166, 16.645], [1.705, 1.75, 11.78], [10.398, 7.08, 10.446], [2.608, 6.528, 8.516], [7.379, 4.06, 10.508], [9.007, 10.452, 5.936], [3.284, 1.826, 11.879], [2.507, 4.892, 10.811], [7.888, 0.121, 9.858], [8.299, 9.133, 14.688], [3.49, 7.952, 6.397], [2.589, 8.075, 11.605], [8.983, 6.967, 11.285], [9.566, 2.917, 10.186], [3.438, 6.672, 15.598], [8.546, 9.016, 5.184], [1.061, 3.19, 12.327], [6.987, 0.029, 8.536], [0.841, 7.789, 7.041], [8.214, 6.169, 5.414], [1.482, 3.083, 5.81], [3.557, 7.833, 10.385], [3.723, 7.675, 16.866], [6.249, 7.796, 6.103], [5.566, 3.624, 7.059], [1.938, 5.244, 9.292], [5.566, 4.699, 13.763], [9.423, 0.48, 9.518], [2.477, 4.132, 6.578], [10.492, 2.224, 7.753], [8.349, 3.048, 12.68], [6.01, 7.551, 11.154], [5.152, 9.979, 10.595], [3.151, 7.18, 12.825], [5.664, 2.043, 7.371], [4.088, 3.887, 6.43], [4.992, 8.235, 8.43], [1.948, 10.034, 13.527], [6.736, 4.058, 6.01], [0.393, 5.714, 9.687], [9.41, 3.754, 5.827], [3.587, 0.443, 21.802], [3.903, 7.304, 19.771], [2.174, 5.699, 22.287], [8.101, 4.257, 15.174], [7.95, 7.722, 17.888], [8.795, 2.201, 23.766], [8.797, 9.197, 23.767], [5.114, 7.525, 17.713], [1.059, 0.45, 22.001], [6.31, 3.951, 22.002], [0.737, 9.2, 23.813], [1.376, 2.087, 17.306], [10.091, 0.449, 23.394], [5.363, 0.478, 18.179], [10.027, 5.87, 19.521], [2.175, 9.199, 22.287], [4.963, 9.092, 19.821], [8.796, 5.701, 23.769], [8.129, 0.07, 17.974], [3.197, 3.981, 19.713], [7.681, 2.359, 20.122], [4.796, 5.409, 19.606], [7.466, 5.356, 20.206], [0.053, 7.969, 17.751], [9.218, 7.778, 19.518], [6.414, 9.257, 18.359], [8.838, 7.444, 21.809], [3.545, 9.197, 23.76], [8.839, 0.445, 21.81], [0.737, 2.2, 23.814], [1.69, 6.709, 14.312], [0.263, 2.776, 15.884], [9.021, 0.713, 19.62], [6.311, 0.452, 22.001], [3.586, 3.947, 21.803], [1.058, 3.949, 21.999], [4.839, 7.449, 23.388], [2.436, 9.019, 20.122], [7.427, 9.2, 22.294], [2.173, 2.2, 22.286], [5.653, 4.469, 17.188], [5.985, 2.2, 23.815], [0.508, 0.147, 17.106], [10.194, 2.297, 19.106], [10.294, 9.561, 19.652], [4.838, 0.448, 23.387], [10.091, 3.949, 23.393], [6.261, 4.038, 19.11], [2.457, 2.176, 20.266], [1.06, 7.449, 22.0], [6.312, 7.451, 22.003], [9.182, 4.059, 19.726], [4.839, 3.949, 23.388], [5.985, 5.699, 23.816], [4.832, 2.663, 19.527], [6.826, 3.295, 14.032], [5.726, 1.697, 14.354], [7.425, 2.201, 22.293], [3.544, 2.198, 23.757], [3.546, 5.701, 23.758], [0.738, 5.698, 23.813], [10.091, 7.449, 23.393], [3.244, 0.097, 14.27], [1.55, 9.308, 18.322], [3.588, 7.445, 21.802], [2.36, 5.786, 20.223], [2.652, 0.578, 18.321], [8.836, 3.948, 21.81], [7.426, 5.7, 22.295], [5.985, 9.202, 23.814], [4.028, 0.696, 19.707], [7.686, 9.175, 20.119], [0.459, 5.803, 15.522], [4.754, 0.401, 12.568], [2.657, 7.289, 18.092], [4.386, 0.532, 16.131], [6.585, 7.12, 14.997], [0.936, 5.847, 17.779], [3.855, 4.186, 15.658], [6.182, 9.488, 16.207], [1.246, 8.722, 14.195], [0.651, 5.636, 12.804], [7.272, 5.766, 16.651], [10.161, 4.027, 14.385], [9.322, 9.42, 16.538], [3.054, 2.216, 16.227], [8.109, 4.21, 18.08], [2.733, 4.77, 13.689], [5.247, 6.796, 13.277], [2.719, 9.598, 12.091], [2.091, 3.933, 18.04]]}, "structure_after_r2SCAN": {"cell_angstrom": [10.5, 10.5, 29.0], "elements": "O O O Si O O Si O O Si Si Si O O Si Si O Si O Si O Si Si Si O O Si O Si O O O Si Si O O Si O O Si O O Si O O O O O O O O O O Si O Si Si O O Si O O O O O O O O Si O O O O Hf Hf O O O O O O O O Hf Hf O O Hf O O O Hf O O O O Hf Hf O O O O Hf O Hf O O O Hf O Hf Hf O O O O O Hf Hf Hf O O O Hf Hf O O Hf O Hf O O O Hf O Hf O O O O Hf O Hf O O Tb O Tb O Ca Ca O O O Tb Tb Tb O O O Tb O O", "tags": "0110111100111100010000100000110111010111101111010000110011100111100010102121122122212112121111111122221112222122121112211221221112222211211222111111111111111111111", "positions_angstrom": [[9.99, 1.163, 5.381], [7.427, 1.372, 10.872], [1.014, 0.85, 12.912], [6.334, 0.602, 7.171], [10.154, 8.232, 9.33], [5.786, 9.128, 13.484], [6.92, 8.888, 14.633], [1.002, 7.818, 11.337], [8.33, 4.993, 7.874], [7.31, 4.896, 9.138], [10.354, 1.787, 9.334], [4.942, 8.566, 10.024], [7.847, 9.132, 10.464], [1.2, 1.572, 10.21], [10.016, 8.405, 7.762], [2.273, 7.023, 6.991], [2.165, 5.665, 6.093], [7.554, 7.556, 10.597], [5.89, 4.426, 8.458], [10.462, 2.546, 6.171], [2.137, 4.033, 8.163], [7.879, 7.685, 5.948], [1.939, 4.7, 12.254], [8.198, 4.75, 6.257], [9.816, 9.944, 7.261], [5.176, 10.099, 6.619], [4.969, 8.501, 6.841], [7.59, 0.715, 6.153], [8.213, 2.814, 11.088], [7.292, 6.481, 9.442], [8.616, 7.689, 7.386], [3.43, 9.19, 16.464], [1.718, 1.837, 11.765], [10.368, 7.096, 10.46], [2.608, 6.528, 8.516], [7.37, 4.072, 10.51], [9.007, 10.452, 5.936], [3.294, 1.941, 11.83], [2.571, 4.928, 10.749], [7.871, 0.127, 9.87], [8.441, 9.318, 14.4], [3.49, 7.952, 6.397], [2.531, 8.228, 11.514], [8.939, 6.963, 11.274], [9.538, 2.924, 10.175], [3.693, 6.77, 15.32], [8.546, 9.016, 5.184], [1.087, 3.296, 12.275], [6.987, 0.029, 8.536], [0.841, 7.789, 7.041], [8.214, 6.169, 5.414], [1.482, 3.083, 5.81], [3.455, 8.009, 10.265], [3.987, 7.704, 16.645], [6.249, 7.796, 6.103], [5.566, 3.624, 7.059], [1.931, 5.255, 9.276], [5.675, 4.736, 13.75], [9.408, 0.487, 9.519], [2.477, 4.132, 6.578], [10.492, 2.224, 7.753], [8.356, 3.07, 12.676], [5.945, 7.577, 11.098], [5.175, 10.036, 10.534], [3.162, 7.352, 12.703], [5.664, 2.043, 7.371], [4.088, 3.887, 6.43], [4.992, 8.235, 8.43], [1.975, 10.144, 13.48], [6.736, 4.058, 6.01], [0.398, 5.732, 9.706], [9.41, 3.754, 5.827], [3.763, 0.497, 21.562], [4.129, 7.299, 19.561], [2.35, 5.754, 22.046], [8.224, 4.444, 15.093], [8.196, 7.816, 17.67], [8.971, 2.255, 23.526], [8.973, 9.251, 23.527], [5.414, 7.485, 17.403], [1.235, 0.504, 21.761], [6.486, 4.005, 21.762], [0.913, 9.255, 23.573], [1.528, 2.145, 17.123], [10.267, 0.503, 23.154], [5.615, 0.55, 18.028], [10.188, 5.941, 19.322], [2.351, 9.254, 22.047], [5.168, 9.071, 19.545], [8.972, 5.755, 23.529], [8.362, 0.131, 17.739], [3.385, 4.009, 19.485], [7.861, 2.416, 19.883], [4.995, 5.433, 19.375], [7.628, 5.395, 19.971], [0.304, 8.028, 17.549], [9.442, 7.872, 19.315], [6.642, 9.323, 18.13], [9.014, 7.498, 21.569], [3.721, 9.252, 23.52], [9.015, 0.499, 21.57], [0.912, 2.255, 23.574], [1.781, 6.824, 14.2], [0.335, 2.842, 15.781], [9.219, 0.77, 19.39], [6.487, 0.506, 21.761], [3.761, 4.001, 21.563], [1.233, 4.004, 21.758], [5.014, 7.504, 23.148], [2.645, 9.11, 19.873], [7.603, 9.255, 22.054], [2.349, 2.255, 22.046], [5.784, 4.407, 16.981], [6.16, 2.254, 23.575], [0.72, 0.2, 16.889], [10.385, 2.369, 18.899], [10.507, 9.642, 19.429], [5.014, 0.503, 23.147], [10.267, 4.003, 23.152], [6.449, 4.021, 18.905], [2.608, 2.22, 20.004], [1.236, 7.503, 21.76], [6.488, 7.505, 21.763], [9.35, 4.129, 19.495], [5.014, 4.004, 23.147], [6.161, 5.754, 23.575], [5.002, 2.678, 19.348], [6.917, 3.355, 14.104], [5.803, 1.733, 14.297], [7.601, 2.255, 22.053], [3.719, 2.252, 23.517], [3.721, 5.755, 23.518], [0.914, 5.753, 23.573], [10.266, 7.503, 23.152], [3.326, 0.134, 14.167], [1.786, 9.365, 18.072], [3.763, 7.5, 21.562], [2.541, 5.824, 19.97], [2.92, 0.638, 18.031], [9.012, 4.002, 21.57], [7.602, 5.755, 22.055], [6.161, 9.256, 23.574], [4.214, 0.716, 19.494], [7.898, 9.255, 19.888], [0.649, 5.862, 15.439], [4.812, 0.518, 12.492], [2.934, 7.284, 17.851], [4.532, 0.625, 16.009], [6.826, 7.228, 14.776], [1.157, 5.908, 17.669], [3.909, 4.241, 15.565], [6.403, 9.562, 16.027], [1.268, 8.839, 14.176], [0.737, 5.728, 12.736], [7.32, 5.928, 16.549], [10.227, 4.13, 14.304], [9.525, 9.464, 16.276], [3.13, 2.27, 15.961], [8.265, 4.265, 17.866], [2.879, 4.903, 13.551], [5.216, 6.83, 13.304], [2.633, 9.749, 11.985], [2.337, 4.004, 17.773]]}, "notes_on_the_results": {"known_limit": "Where our DFT code holds a lanthanide's 4f shell in the core, it uses pslibrary's PAW files with an added f projector. That projector was set by agreement with VASP, so a repeat in VASP isn't wholly independent. "}, "run_times": ["melt and quench of 2 cells with the learned potential PET-MAD, 64 runs (163 atoms): 2,043 to 5,479 s each on 4 vCPUs (AMD EPYC, Intel Xeon).", "r²SCAN relaxation in our DFT code, 127 runs (163 atoms): 131 to 1,026 s each on 16 vCPUs (AMD EPYC, Intel Xeon).", "HSE06 single point in our DFT code, 4 runs (163 atoms): 568 to 912 s each on 16 vCPUs (AMD EPYC, Intel Xeon)."]}